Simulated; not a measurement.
{"material": "amorphous TaYO₄ on Si", "family": "amorphous insulators on silicon, germanium and other cubic channels", "design": {"channel": "Si", "host": "Y", "guest": "Ta", "share": 0.5, "nitrogen": 0}, "what": "one periodic stack of amorphous TaYO₄ and Si(001), with two interfaces", "formula": "Ta18Y18O88Si88", "method": "A stack is periodic, with two abrupt interfaces on Si(001), and has no native oxide, interlayer, hydrogen or fixed charge. The insulator has just enough extra anions to take the electrons of the faces' cut bonds. The insulator was melted and quenched between the faces by the learned potential PET-MAD, with every mass set to 25 u, under restraints that keep the channel whole, its back bonds free of anions, the anions apart and the film unpolarised. Then r²SCAN relaxed it for up to about eight steps at one k-point, with the channel's inner planes held, and lined up the two sides by the potentials at their atoms. The insulator's edges are medians over 6 cells of the glass alone, which PET-MAD quenched and r²SCAN relaxed. They are from PBE0 with 1/ε∞ of exact exchange, in one snapshot of PET-MAD's zero-point and 300 K vibrations. The channel's edges are HSE06's at r²SCAN's lattice, with the valence edge raised as spin–orbit coupling raises r²SCAN's. The code is our DFT code, but for the channel's lattice and spin–orbit shift and the glass's ε∞, which are VASP's.", "check_against_measurements": {"summary": "This method failed its check, against internal photoemission from one group on 12 channels and photoemission from seven groups on silicon. Between channels, a change in the insulator's conduction edge over the channel's valence edge was 0.68 eV off (root mean square), where 0.5 was allowed and predicting no change gives 0.70. A change of insulator was 0.69 eV off for electrons, against 0.64, and 0.87 for holes, against 0.92. Without silica, both were about twice as far off as predicting no change. Against internal photoemission, the conduction edges of insulators other than silica lay 0.5 eV too low on silicon, on average, and 0.5 eV too high on germanium. Barriers for holes were 0.7 eV too high on average, and Al₂O₃'s and HfO₂'s on silicon 0.9 to 2.3 eV too high. Nine of the alloy channels weren't compared, SiGe among them. The channel's gap, which the barrier for electrons subtracts, is unchecked, as are the density, the permittivity and the bonds.", "properties": {}}, "caveats": ["The potential feels no long-range field, and it sets where the ions near the interface end up, and so the interface's dipole. Melting eight pairs again in r²SCAN moved their mean barriers by up to 0.7 eV, and the standard errors leave that out.", "A stack has a gap if r²SCAN gives it over 0.3 eV at its one k-point. The others are averaged in, and the mean is unsound if they are the majority.", "By our own rule, a cell is partly crystallised if its cations' strongest Bragg peak is over half a perfect crystal's. Glassy ones have 0.15 to 0.4 of it, and some lie between.", "The hybrid's gaps of these glasses can miss those of real films by about 2 eV either way. Silica's is 9.9 eV against a measured 8.9 (Afanas'ev and Stesmans, 2000)."], "against_photoemission": "This very pair wasn't compared. In the check's Ta₂O₅ on Si, the barrier for holes is 0.53 eV above one group's measured value. In the check's Y₂O₃ on Si, the insulator's conduction edge over the channel's valence edge is 0.13 eV below the median of 2 series of measurements (whose values span 0.4 eV), and the barrier for holes is 0.14 eV below the median of 2 series of measurements (whose values span 0.8 eV). This design may miss by another amount.", "this_stack": {"electron_barrier_ev": 0.904, "hole_barrier_ev": 3.903, "r2scan_gap_at_one_k_point_ev": 1.153}, "mean_of_all_stacks": {"electron_barrier_ev": 1.166, "hole_barrier_ev": 3.645, "percent_with_a_gap": 100.0}, "partly_crystallised": false, "strongest_bragg_peak_of_the_cations": 0.226, "mean_atom_of_the_channel_faces": {"bonds_to_insulator_anions": 2.0, "bonds_to_insulator_cations": 0.0, "bonds_along_the_face": 0.0, "share_with_under_four_bonds": 0.0}, "largest_force_left_ev_angstrom": 0.091, "quench_ps": 14.1, "structure_from_learned_potential": {"lattice_angstrom": [[10.88, 0.0, 0.0], [0.0, 10.88, 0.0], [0.0, 0.0, 31.915]], "sites_fractional": [["Si", 0.0184, 0.0387, 0.4272], ["Si", 0.2217, 0.2501, 0.426], ["Si", 0.9837, 0.4631, 0.4244], ["Si", 0.2734, 0.7728, 0.4316], ["Si", 0.482, 0.9834, 0.4302], ["Si", 0.7694, 0.2609, 0.4253], ["Si", 0.5274, 0.4986, 0.429], ["Si", 0.7339, 0.7047, 0.4275], ["Si", 0.123, 0.3745, 0.3782], ["Si", 0.3738, 0.1284, 0.3877], ["Si", 0.1263, 0.879, 0.3887], ["Si", 0.3778, 0.6201, 0.3896], ["Si", 0.6308, 0.3718, 0.382], ["Si", 0.8748, 0.1239, 0.3809], ["Si", 0.6268, 0.8682, 0.3887], ["Si", 0.8767, 0.6125, 0.3832], ["Si", 0.9969, 0.2485, 0.3383], ["Si", 0.2492, 0.0019, 0.343], ["Si", 0.0017, 0.7515, 0.3439], ["Si", 0.2545, 0.5051, 0.3419], ["Si", 0.4984, 0.248, 0.3422], ["Si", 0.7466, 0.9936, 0.3423], ["Si", 0.4994, 0.7469, 0.3437], ["Si", 0.7509, 0.4972, 0.3392], ["Si", 0.125, 0.125, 0.2983], ["Si", 0.375, 0.375, 0.2983], ["Si", 0.125, 0.625, 0.2983], ["Si", 0.375, 0.875, 0.2983], ["Si", 0.625, 0.125, 0.2983], ["Si", 0.875, 0.375, 0.2983], ["Si", 0.625, 0.625, 0.2983], ["Si", 0.875, 0.875, 0.2983], ["Si", 0.0, 0.0, 0.2557], ["Si", 0.25, 0.25, 0.2557], ["Si", 0.0, 0.5, 0.2557], ["Si", 0.25, 0.75, 0.2557], ["Si", 0.5, 0.0, 0.2557], ["Si", 0.75, 0.25, 0.2557], ["Si", 0.5, 0.5, 0.2557], ["Si", 0.75, 0.75, 0.2557], ["Si", 0.125, 0.375, 0.2131], ["Si", 0.375, 0.125, 0.2131], ["Si", 0.125, 0.875, 0.2131], ["Si", 0.375, 0.625, 0.2131], ["Si", 0.625, 0.375, 0.2131], ["Si", 0.875, 0.125, 0.2131], ["Si", 0.625, 0.875, 0.2131], ["Si", 0.875, 0.625, 0.2131], ["Si", 0.0, 0.25, 0.1704], ["Si", 0.25, 0.0, 0.1704], ["Si", 0.0, 0.75, 0.1704], ["Si", 0.25, 0.5, 0.1704], ["Si", 0.5, 0.25, 0.1704], ["Si", 0.75, 0.0, 0.1704], ["Si", 0.5, 0.75, 0.1704], ["Si", 0.75, 0.5, 0.1704], ["Si", 0.125, 0.125, 0.1278], ["Si", 0.375, 0.375, 0.1278], ["Si", 0.125, 0.625, 0.1278], ["Si", 0.375, 0.875, 0.1278], ["Si", 0.625, 0.125, 0.1278], ["Si", 0.875, 0.375, 0.1278], ["Si", 0.625, 0.625, 0.1278], ["Si", 0.875, 0.875, 0.1278], ["Si", 0.9964, 0.9986, 0.0861], ["Si", 0.251, 0.2544, 0.0847], ["Si", 0.9943, 0.5018, 0.084], ["Si", 0.2497, 0.7524, 0.0844], ["Si", 0.4985, 0.0007, 0.0843], ["Si", 0.7439, 0.2588, 0.086], ["Si", 0.4953, 0.5028, 0.0838], ["Si", 0.7527, 0.7494, 0.0822], ["Si", 0.1225, 0.3788, 0.0427], ["Si", 0.3787, 0.1322, 0.0412], ["Si", 0.1135, 0.8682, 0.0426], ["Si", 0.3745, 0.6318, 0.0397], ["Si", 0.6174, 0.3768, 0.0403], ["Si", 0.8714, 0.1319, 0.0474], ["Si", 0.6263, 0.8809, 0.0406], ["Si", 0.872, 0.6181, 0.036], ["Si", 0.0128, 0.2299, 0.0035], ["Si", 0.2199, 0.0247, 0.009], ["Si", 0.0207, 0.7221, 0.9934], ["Si", 0.2305, 0.5187, 0.9998], ["Si", 0.5227, 0.2322, 0.9935], ["Si", 0.7366, 0.0324, 0.0025], ["Si", 0.5241, 0.7372, 0.9965], ["Si", 0.7165, 0.5131, 0.9932], ["O", 0.1275, 0.4086, 0.723], ["O", 0.3904, 0.7772, 0.5635], ["O", 0.9091, 0.4828, 0.7909], ["O", 0.0869, 0.9229, 0.6899], ["Ta", 0.1925, 0.6726, 0.864], ["Y", 0.2394, 0.2866, 0.7645], ["O", 0.6871, 0.1751, 0.6734], ["O", 0.8185, 0.7221, 0.7761], ["O", 0.3082, 0.0703, 0.6027], ["O", 0.0367, 0.501, 0.4707], ["O", 0.8638, 0.1477, 0.7761], ["Y", 0.9499, 0.3151, 0.7434], ["O", 0.148, 0.8379, 0.6087], ["Ta", 0.1571, 0.7729, 0.663], ["Ta", 0.9958, 0.0039, 0.7318], ["O", 0.8709, 0.079, 0.8666], ["O", 0.8879, 0.3511, 0.4375], ["O", 0.0147, 0.8917, 0.7736], ["O", 0.6479, 0.2031, 0.8361], ["O", 0.2782, 0.9676, 0.9648], ["Y", 0.0207, 0.6866, 0.7744], ["O", 0.0336, 0.6074, 0.8498], ["O", 0.8066, 0.7522, 0.8648], ["O", 0.1318, 0.623, 0.9835], ["O", 0.1228, 0.1433, 0.441], ["Ta", 0.7155, 0.4344, 0.569], ["O", 0.0642, 0.9979, 0.9046], ["Y", 0.4232, 0.6243, 0.804], ["Ta", 0.7705, 0.0919, 0.8205], ["Ta", 0.7036, 0.9968, 0.6673], ["Ta", 0.2134, 0.127, 0.5592], ["O", 0.6126, 0.2755, 0.5635], ["O", 0.6645, 0.9451, 0.8973], ["O", 0.4124, 0.1944, 0.785], ["O", 0.6684, 0.6467, 0.6959], ["O", 0.2188, 0.7275, 0.4756], ["O", 0.6257, 0.6109, 0.8058], ["Y", 0.1788, 0.7741, 0.5396], ["Y", 0.7349, 0.5425, 0.7521], ["Ta", 0.5151, 0.3164, 0.8051], ["O", 0.6354, 0.133, 0.983], ["O", 0.8315, 0.9906, 0.7103], ["O", 0.119, 0.3854, 0.882], ["Y", 0.8883, 0.2242, 0.5178], ["O", 0.5854, 0.0577, 0.6174], ["Ta", 0.5013, 0.7042, 0.6864], ["O", 0.3398, 0.1819, 0.5256], ["O", 0.1521, 0.3652, 0.6416], ["O", 0.2234, 0.7076, 0.8088], ["O", 0.6355, 0.3699, 0.7681], ["O", 0.4888, 0.7944, 0.9491], ["O", 0.0624, 0.1453, 0.6001], ["O", 0.8188, 0.7331, 0.4686], ["O", 0.6828, 0.403, 0.629], ["Y", 0.3284, 0.4508, 0.6204], ["O", 0.1259, 0.664, 0.7177], ["O", 0.7258, 0.2161, 0.4719], ["O", 0.9538, 0.2662, 0.9589], ["Y", 0.8781, 0.8975, 0.9108], ["O", 0.8727, 0.3377, 0.8688], ["O", 0.8056, 0.9165, 0.6304], ["O", 0.4981, 0.4052, 0.4666], ["O", 0.6489, 0.7976, 0.5332], ["O", 0.7905, 0.5925, 0.5792], ["Y", 0.326, 0.3624, 0.9045], ["O", 0.805, 0.4267, 0.5186], ["Ta", 0.709, 0.7632, 0.8198], ["Y", 0.4279, 0.9249, 0.6201], ["Y", 0.5208, 0.2332, 0.4994], ["Ta", 0.2354, 0.9978, 0.9098], ["O", 0.4444, 0.2889, 0.6381], ["O", 0.2297, 0.8188, 0.8909], ["O", 0.861, 0.3037, 0.5843], ["O", 0.3028, 0.4418, 0.551], ["O", 0.0771, 0.3165, 0.8044], ["O", 0.3813, 0.4297, 0.7901], ["Y", 0.6638, 0.3147, 0.9049], ["Y", 0.02, 0.2035, 0.9017], ["O", 0.9369, 0.2422, 0.6768], ["O", 0.5368, 0.0491, 0.471], ["O", 0.3181, 0.5641, 0.8711], ["O", 0.152, 0.9844, 0.5374], ["O", 0.7299, 0.4438, 0.9486], ["O", 0.9551, 0.4709, 0.6341], ["Ta", 0.1742, 0.4296, 0.5142], ["O", 0.0955, 0.2869, 0.5345], ["O", 0.5766, 0.7487, 0.6202], ["O", 0.1199, 0.1258, 0.991], ["O", 0.3799, 0.8771, 0.4415], ["O", 0.1024, 0.5768, 0.5404], ["O", 0.5609, 0.5303, 0.5582], ["O", 0.2894, 0.4509, 0.9602], ["O", 0.4525, 0.6903, 0.7413], ["Ta", 0.5478, 0.7043, 0.5652], ["O", 0.6253, 0.6089, 0.4429], ["O", 0.9901, 0.6999, 0.6563], ["O", 0.493, 0.2808, 0.9457], ["O", 0.9048, 0.5163, 0.7096], ["O", 0.5056, 0.371, 0.864], ["O", 0.3392, 0.8022, 0.6675], ["Ta", 0.5982, 0.2401, 0.6257], ["O", 0.445, 0.5659, 0.6604], ["Y", 0.9694, 0.9519, 0.5908], ["Ta", 0.0719, 0.5195, 0.679], ["Ta", 0.9921, 0.2927, 0.6262], ["O", 0.7024, 0.9388, 0.8063], ["O", 0.2422, 0.349, 0.4647], ["Ta", 0.9945, 0.4267, 0.8418], ["O", 0.9565, 0.8063, 0.5403], ["O", 0.8184, 0.982, 0.9652], ["O", 0.5701, 0.8961, 0.6825], ["O", 0.9353, 0.0205, 0.4685], ["O", 0.5266, 0.7761, 0.848], ["O", 0.4027, 0.9937, 0.8846], ["O", 0.6233, 0.63, 0.9847], ["Ta", 0.518, 0.8728, 0.8969], ["Y", 0.9099, 0.6131, 0.5189], ["O", 0.233, 0.1701, 0.9021], ["Y", 0.8129, 0.6162, 0.6477], ["Y", 0.8051, 0.9105, 0.5047], ["O", 0.851, 0.0538, 0.5486], ["O", 0.0923, 0.1477, 0.7408], ["O", 0.9755, 0.7685, 0.9486], ["O", 0.2009, 0.5991, 0.6449]]}, "structure_after_r2scan": {"lattice_angstrom": [[10.88, 0.0, 0.0], [0.0, 10.88, 0.0], [0.0, 0.0, 31.915]], "sites_fractional": [["Si", 0.0171, 0.0396, 0.427], ["Si", 0.2213, 0.2481, 0.4253], ["Si", 0.9831, 0.4599, 0.4237], ["Si", 0.2758, 0.7715, 0.4317], ["Si", 0.4864, 0.9768, 0.4301], ["Si", 0.771, 0.2592, 0.4227], ["Si", 0.5307, 0.5014, 0.4284], ["Si", 0.7325, 0.7102, 0.4268], ["Si", 0.1239, 0.3732, 0.3777], ["Si", 0.3773, 0.1287, 0.3896], ["Si", 0.127, 0.8787, 0.3903], ["Si", 0.3783, 0.6196, 0.3899], ["Si", 0.6319, 0.3739, 0.3817], ["Si", 0.8766, 0.1222, 0.3796], ["Si", 0.6267, 0.8672, 0.3866], ["Si", 0.8768, 0.6137, 0.3843], ["Si", 0.9969, 0.2489, 0.3376], ["Si", 0.2499, 0.0019, 0.3439], ["Si", 0.0028, 0.752, 0.3441], ["Si", 0.255, 0.5053, 0.3416], ["Si", 0.4991, 0.2482, 0.3423], ["Si", 0.7469, 0.994, 0.3412], ["Si", 0.4978, 0.7449, 0.3429], ["Si", 0.7525, 0.4988, 0.3391], ["Si", 0.125, 0.125, 0.2983], ["Si", 0.375, 0.375, 0.2983], ["Si", 0.125, 0.625, 0.2983], ["Si", 0.375, 0.875, 0.2983], ["Si", 0.625, 0.125, 0.2983], ["Si", 0.875, 0.375, 0.2983], ["Si", 0.625, 0.625, 0.2983], ["Si", 0.875, 0.875, 0.2983], ["Si", 0.0, 0.0, 0.2557], ["Si", 0.25, 0.25, 0.2557], ["Si", 0.0, 0.5, 0.2557], ["Si", 0.25, 0.75, 0.2557], ["Si", 0.5, 0.0, 0.2557], ["Si", 0.75, 0.25, 0.2557], ["Si", 0.5, 0.5, 0.2557], ["Si", 0.75, 0.75, 0.2557], ["Si", 0.125, 0.375, 0.2131], ["Si", 0.375, 0.125, 0.2131], ["Si", 0.125, 0.875, 0.2131], ["Si", 0.375, 0.625, 0.2131], ["Si", 0.625, 0.375, 0.2131], ["Si", 0.875, 0.125, 0.2131], ["Si", 0.625, 0.875, 0.2131], ["Si", 0.875, 0.625, 0.2131], ["Si", 0.0, 0.25, 0.1704], ["Si", 0.25, 0.0, 0.1704], ["Si", 0.0, 0.75, 0.1704], ["Si", 0.25, 0.5, 0.1704], ["Si", 0.5, 0.25, 0.1704], ["Si", 0.75, 0.0, 0.1704], ["Si", 0.5, 0.75, 0.1704], ["Si", 0.75, 0.5, 0.1704], ["Si", 0.125, 0.125, 0.1278], ["Si", 0.375, 0.375, 0.1278], ["Si", 0.125, 0.625, 0.1278], ["Si", 0.375, 0.875, 0.1278], ["Si", 0.625, 0.125, 0.1278], ["Si", 0.875, 0.375, 0.1278], ["Si", 0.625, 0.625, 0.1278], ["Si", 0.875, 0.875, 0.1278], ["Si", 0.9965, 0.9987, 0.0863], ["Si", 0.2516, 0.2538, 0.0848], ["Si", 0.9956, 0.5005, 0.0843], ["Si", 0.2499, 0.7521, 0.0844], ["Si", 0.501, 0.9989, 0.0837], ["Si", 0.7448, 0.2576, 0.0862], ["Si", 0.4953, 0.503, 0.0842], ["Si", 0.7523, 0.7494, 0.0819], ["Si", 0.1248, 0.379, 0.0426], ["Si", 0.3784, 0.1297, 0.0413], ["Si", 0.1128, 0.8679, 0.0426], ["Si", 0.3752, 0.631, 0.0395], ["Si", 0.6171, 0.3758, 0.0413], ["Si", 0.873, 0.1328, 0.0473], ["Si", 0.6295, 0.8816, 0.0383], ["Si", 0.8711, 0.6152, 0.0368], ["Si", 0.0146, 0.2315, 0.004], ["Si", 0.2185, 0.0239, 0.0091], ["Si", 0.0185, 0.7206, 0.9956], ["Si", 0.2305, 0.5198, 0.9996], ["Si", 0.5222, 0.2324, 0.9954], ["Si", 0.7413, 0.0373, 0.0008], ["Si", 0.5256, 0.7329, 0.9968], ["Si", 0.7166, 0.5089, 0.9942], ["O", 0.1331, 0.4012, 0.7199], ["O", 0.3933, 0.7792, 0.5638], ["O", 0.9123, 0.4727, 0.7886], ["O", 0.09, 0.9141, 0.6928], ["Ta", 0.1972, 0.6638, 0.8641], ["Y", 0.2458, 0.2803, 0.7625], ["O", 0.6933, 0.1737, 0.6699], ["O", 0.8239, 0.7132, 0.7759], ["O", 0.3072, 0.0715, 0.5998], ["O", 0.0363, 0.501, 0.4699], ["O", 0.873, 0.1382, 0.7738], ["Y", 0.9567, 0.3104, 0.7404], ["O", 0.1474, 0.8407, 0.6093], ["Ta", 0.1565, 0.7722, 0.662], ["Ta", 0.9954, 0.0015, 0.7325], ["O", 0.8736, 0.0724, 0.8655], ["O", 0.8904, 0.3451, 0.4382], ["O", 0.0127, 0.8914, 0.7753], ["O", 0.6537, 0.193, 0.8334], ["O", 0.2769, 0.9661, 0.9647], ["Y", 0.0273, 0.6866, 0.7748], ["O", 0.0391, 0.5991, 0.847], ["O", 0.8117, 0.7445, 0.8644], ["O", 0.1309, 0.6244, 0.9841], ["O", 0.1205, 0.145, 0.4421], ["Ta", 0.7165, 0.4356, 0.5654], ["O", 0.0664, 0.9929, 0.9044], ["Y", 0.4282, 0.6198, 0.803], ["Ta", 0.7778, 0.0841, 0.8187], ["Ta", 0.7062, 0.996, 0.6646], ["Ta", 0.2141, 0.1242, 0.5553], ["O", 0.6095, 0.2766, 0.5607], ["O", 0.6646, 0.9348, 0.8992], ["O", 0.4163, 0.189, 0.7847], ["O", 0.6726, 0.6414, 0.6948], ["O", 0.2238, 0.7211, 0.4758], ["O", 0.631, 0.6028, 0.8053], ["Y", 0.1805, 0.7679, 0.5395], ["Y", 0.7395, 0.5358, 0.751], ["Ta", 0.5205, 0.3089, 0.8051], ["O", 0.6389, 0.1395, 0.9817], ["O", 0.8344, 0.9864, 0.7079], ["O", 0.1231, 0.3792, 0.8803], ["Y", 0.8914, 0.2257, 0.5128], ["O", 0.5818, 0.0566, 0.6159], ["Ta", 0.5066, 0.7037, 0.6851], ["O", 0.342, 0.1713, 0.5207], ["O", 0.1558, 0.3619, 0.6375], ["O", 0.2295, 0.7037, 0.8093], ["O", 0.639, 0.3638, 0.7677], ["O", 0.4859, 0.7848, 0.9489], ["O", 0.0596, 0.1404, 0.5951], ["O", 0.808, 0.7564, 0.4685], ["O", 0.6881, 0.4004, 0.6261], ["Y", 0.3326, 0.4499, 0.6184], ["O", 0.1237, 0.6549, 0.7173], ["O", 0.7239, 0.2083, 0.469], ["O", 0.9571, 0.27, 0.9592], ["Y", 0.8793, 0.8934, 0.9113], ["O", 0.8791, 0.3285, 0.8675], ["O", 0.8085, 0.9255, 0.6263], ["O", 0.502, 0.4086, 0.4668], ["O", 0.6493, 0.8103, 0.5337], ["O", 0.7918, 0.5925, 0.5769], ["Y", 0.3291, 0.3593, 0.9048], ["O", 0.8043, 0.4271, 0.5154], ["Ta", 0.7138, 0.7555, 0.8196], ["Y", 0.4237, 0.924, 0.619], ["Y", 0.5201, 0.233, 0.4961], ["Ta", 0.2378, 0.9929, 0.9095], ["O", 0.4498, 0.2905, 0.6378], ["O", 0.23, 0.8126, 0.89], ["O", 0.8629, 0.3028, 0.5805], ["O", 0.3041, 0.4368, 0.55], ["O", 0.0851, 0.3128, 0.8018], ["O", 0.3878, 0.4245, 0.79], ["Y", 0.6632, 0.3022, 0.9091], ["Y", 0.0221, 0.1988, 0.9031], ["O", 0.9437, 0.2388, 0.6729], ["O", 0.5561, 0.0297, 0.472], ["O", 0.3277, 0.5602, 0.8698], ["O", 0.1525, 0.9808, 0.5348], ["O", 0.7287, 0.4372, 0.9494], ["O", 0.9608, 0.4675, 0.631], ["Ta", 0.1748, 0.4303, 0.5124], ["O", 0.0979, 0.2856, 0.5321], ["O", 0.5785, 0.7478, 0.6192], ["O", 0.12, 0.126, 0.9906], ["O", 0.3819, 0.8758, 0.4435], ["O", 0.1016, 0.5721, 0.5399], ["O", 0.5637, 0.5338, 0.5563], ["O", 0.285, 0.4551, 0.9584], ["O", 0.4589, 0.6869, 0.7402], ["Ta", 0.552, 0.7084, 0.5637], ["O", 0.6267, 0.6125, 0.4436], ["O", 0.9915, 0.6923, 0.6557], ["O", 0.4894, 0.2815, 0.9474], ["O", 0.9048, 0.5022, 0.7065], ["O", 0.5104, 0.3576, 0.8644], ["O", 0.3392, 0.8006, 0.6672], ["Ta", 0.6006, 0.2392, 0.6227], ["O", 0.448, 0.5665, 0.659], ["Y", 0.9602, 0.9517, 0.5805], ["Ta", 0.0756, 0.5144, 0.6766], ["Ta", 0.9955, 0.2889, 0.6218], ["O", 0.7079, 0.9308, 0.8057], ["O", 0.2454, 0.3487, 0.4635], ["Ta", 0.9988, 0.418, 0.8398], ["O", 0.9766, 0.7944, 0.5407], ["O", 0.8254, 0.0014, 0.9616], ["O", 0.5736, 0.8933, 0.6814], ["O", 0.9284, 0.0271, 0.4676], ["O", 0.5325, 0.7693, 0.8473], ["O", 0.4049, 0.9857, 0.8847], ["O", 0.6252, 0.6265, 0.9843], ["Ta", 0.5182, 0.863, 0.897], ["Y", 0.9102, 0.6246, 0.5158], ["O", 0.2355, 0.1657, 0.9021], ["Y", 0.8151, 0.6052, 0.646], ["Y", 0.7504, 0.9481, 0.4922], ["O", 0.8318, 0.0555, 0.5419], ["O", 0.0975, 0.1422, 0.7394], ["O", 0.9673, 0.7669, 0.9513], ["O", 0.2038, 0.5969, 0.6441]]}, "definitions": "The barrier for holes is the channel's valence edge less the insulator's, and that for electrons is the insulator's conduction edge less the channel's. By our own rule, the glass's valence edge passes over one filled level for every 20 anions, which in oxides usually puts it 0.2 to 0.7 eV under the highest, and with nitrogen can put it further. Its conduction edge passes over up to as many empty levels that are spread over fewer than ten atoms.", "run_times": ["r²SCAN and HSE06 on the channel's crystal in our DFT code (8 atoms): 26 s on 16 vCPUs (Intel Xeon).", "melt, quench and vibrations of the glass with PET-MAD, 6 runs (96 atoms): 1,339 to 1,531 s each on 4 vCPUs (AMD EPYC).", "r²SCAN relaxation of the glass in our DFT code, 6 runs (96 atoms): 94 to 526 s each on 16 vCPUs (AMD EPYC, Intel Xeon).", "levels of the glass in our DFT code, once with HSE06 and twice with dielectric-dependent PBE0, 6 runs (96 atoms): 187 to 313 s each on 16 vCPUs (AMD EPYC, Intel Xeon).", "melt and quench of the insulator on the channel with PET-MAD, 10 runs (212 atoms): 615 to 3,014 s each on 16 vCPUs (AMD EPYC, Intel Xeon).", "r²SCAN relaxation of the stack in our DFT code, 10 runs (212 atoms): 126 to 382 s each on 16 vCPUs (AMD EPYC, Intel Xeon)."]}